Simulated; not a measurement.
{"formula": "CrF3", "space_group": "R-3c", "property": "core-level shift in X-ray photoemission", "of": {"line": "F 1s", "reference": "LiF, in space group 225"}, "method": {"name": "r²SCAN without a U or spin–orbit coupling, with a core electron taken out of one atom in a supercell of 64 atoms, and the valence electrons relaxed (ΔSCF). Our own script subtracts the reference crystal's result", "program": "VASP 6.6.1, with our DFT code and pydefect 0.10.1 for a charged supercell's images", "known_error": "We have set no line of F against a measurement. Counted from the valence band's top, O's line in four ionic oxides came out 1.1 to 1.4 eV too high in our tests, and any such error in the reference's line makes this shift too low, unless this crystal shares it."}, "notes": ["The spins were started in the crystal's antiferromagnetic order, but without its U. The reference, LiF, is calculated with no moments allowed, so any shift includes what the moments themselves do.", "The hole leaves the supercell charged. The screening part includes a correction of +0.77 eV for its periodic images, with the electrons' permittivity of 2.9 to 3.1 that our DFT code gives in PBEsol+U.", "Counted from the valence band's top, as the known error's measurements of such crystals are too, a shift tells as much of that top as of the atom's charge. Counted from the Fermi level, as most spectra are, the line would lie higher by up to that top's real distance from the conduction band. The top is r²SCAN's, whose error differs between kinds of state, so a small shift between two crystals with unlike tops may be the functional's.", "The reference is counted from its valence band's top, so the shift is higher than it would be from its Fermi level, by up to its gap. The reference's hole is corrected for its periodic images, and that is subtracted with it.", "A positive shift is a higher binding energy than the reference's. The initial-state part is from the level's depth in the ground state, and the screening part is positive where the hole is screened less well than in the reference. Satellites, vibrations and surfaces are left out.", "The level's depth is from the crystal's own cell, and the screening part from two runs of the supercell with the same settings, with the hole and without. There the hole's atom is a species of its own, and the others may have softer PAW files.", "The reference was calculated at its measured structure.", "The remaining notes are on the crystal's structure and ground state.", "In our tests on five chlorides and bromides, the gap in r²SCAN with a U was up to 1.5 eV too narrow. We have tested no fluoride, whose gap may be several eV too narrow.", "r²SCAN+U can choose the wrong magnetic order, or give one to a crystal that really has none."], "caution": "The crystal's structure or ground state is in some doubt; see the notes after the results.", "structure": {"cell": {"a": 4.916, "c": 13.296}, "sites": [["Cr", "6b", 0, 0, 0], ["F", "18e", 0.3685, 0, 0.25]], "relaxed_in": "r²SCAN+U (U = 1 eV on Cr)", "starting_structure": "a measured one from the Crystallography Open Database"}, "values": {"binding_energy_shift_eV": 1.87, "initial_state_part_eV": 3.06, "screening_part_eV": -1.19, "counted_from": "the valence band's top", "reference_counted_from": "the valence band's top"}, "ground_state": {"method": "r²SCAN+U", "program": "our DFT code", "energy_above_hull_meV_per_atom": 0, "magnetic_order": "antiferromagnetic"}, "notes_on_the_results": {"notes": ["Only the shift is given, since we have no measured line of the reference to set a scale.", "The remaining notes are on the crystal's structure and ground state.", "In rougher runs, whose k-points may differ, another magnetic order lies only 2.6 meV per Cr above the one that is given, and has a gap in r²SCAN+U that is about 0.5 eV narrower."]}, "run_times": {"this_property": ["Our DFT code, PBEsol+U DFPT permittivity and Born charges with their ground state (8 atoms, 100 k-points, further k-points of its own for the field's response, spin-polarised): 11 s on 16 vCPUs (AMD EPYC).", "pydefect, image-charge correction, 2 runs: 2 s each on 4 vCPUs (AMD EPYC).", "Our DFT code, r²SCAN DFPT permittivity and Born charges with their ground state (2 atoms, 8×8×8 k-mesh, further k-points of its own for the field's response): 19 s on 4 vCPUs (Intel Xeon).", "Its runs, timed or not, include those on its reference."]}}